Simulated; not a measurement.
{"step": "Ti(N(CH3)2)(NH)* → Ti(N(CH3)2)N* + H*", "face": "TiN(100)", "about": "Part of a network of reactions for the thermal atomic layer deposition of TiN on itself. The slab was cut from the crystal at rev-vdW-DF2's lattice (a = 4.230 Å), and is 6.4 Å thick, with its lowest 50% of atoms held and N and Ti outermost. In rev-vdW-DF2 it had the lowest surface energy of 6 endings with the film's own formula, of 6 low-index faces that aren't polar, each in its smallest cell. In rev-vdW-DF2's tests of this slab with Cl, CO and an adatom, a finer k-mesh than the energies' moved an energy of adsorption by up to 0.03 eV (1.4%), a wider cell (where the site was the same) by 0.010 eV (0.5%), and more held layers by 0.12 eV (6.2%), where the percentages are of those energies' mean size. Its low work function can bring the program's warning of density in the vacuum, but 7.5 Å more vacuum moved the energies of NH₃, NH₂ and Br by under 0.001 eV (0.1% of their binding). Vibrations are taken on a rigid slab, so by the reduced mass the stretch of a bond to one of its N, other than H's, can be a quarter or more too low.", "method": "Plane-wave PAW DFT in our DFT code. rev-vdW-DF2 made the structures and vibrations, from starts that learned potentials proposed, and r²SCAN+rVV10, optB88-vdW and RPBE are single points on those structures. optB88-vdW is close kin to rev-vdW-DF2, so their agreement shows little, and RPBE has no dispersion, so it binds large fragments too weakly. A star marks what is adsorbed. Each fragment is alone in its cell on a clean face, where a film that grows is crowded and rough. Energies are electronic, with no zero-point energy unless they say so. The slab is Ti48N48, with its lowest 48 atoms held, in a cell of 1.07 nm² by 25 Å, with a dipole correction. Its k-mesh is 2×2 shifted for structures and 3×3 for energies, which are extrapolated from a Gaussian smearing of 0.2 eV. Each energy had a search for lower electronic states. rev-vdW-DF2's also tested for a magnet, and the other methods have spin only where it found one. Wavenumbers are with the slab held still, so by the reduced mass the stretch of a bond to one of its atoms is too low, by up to about half where that atom is much the lighter. Reactants and products are each at their lowest found, and apart, from runs that aren't among those timed here. Atoms count as bonded within 1.22 times the sum of their covalent radii plus 0.1 Å, and hollows of different stacking aren't told apart.", "search": "The learned potential PET-MAD began 18 scans and 40 guesses with the bonds half made, and refined the lowest, which it also tried at 24 other places. Another learned potential climbed from 32 copies of the lowest tops. DFT tried 2 of the lowest paths, and a lower one may exist. Moves between sites and conformers are taken to be faster than the step. One calculator jumped between all these structures, which is the likely cause of any warning on its trajectory's energy.", "known_errors": ["Against 15 barriers of small molecules on Ru, Rh, Ir and NiAl, derived from measurements (three are those of functionals that match molecular beams, one of them RPBE), the mean absolute error was 0.41 eV (46% of the mean size) in rev-vdW-DF2, 0.50 (55%) in r²SCAN+rVV10, 0.35 (39%) in optB88-vdW and 0.16 (18%) in RPBE. On average rev-vdW-DF2 put the 7 from the gas 0.56 eV (77%) too low, the 5 splittings on the surface 0.29 eV (31%) too low and the 3 recombinations 0.28 eV (22%) too high. In rev-vdW-DF2, 29 differences between them of over 0.2 eV (0.87 on average) were 58% off, and 86% had the right sign. So rev-vdW-DF2 missed our pass mark (0.2 eV and 25%, with differences under 50% off and 85% right in sign). RPBE met it. Trends between faces are barely tested. No measured case had a halogen, a precursor or a large ligand, or was on Mo or a silicide.", "In all 26 whole reactions that were checked against tabulated enthalpies (of metal halides, carbonyls and RuO₄), all four methods put the way from the gaseous precursor to the film too far uphill, by a mean 1.6 to 1.9 eV a molecule (47% to 57% of the mean size). Their spread doesn't show this error, and how it's shared among the steps is unknown.", "A random 162 steps were searched again on PET-MAD alone, about three times as hard and from another seed. In rev-vdW-DF2 its top was over 0.1 eV lower (about 14% of a typical barrier) in 24, and that much higher in 11. Only 10 of the lower ones were converged saddles that lead to the products, and those were at most 0.5 eV lower.", "As a test of the program alone, VASP made r²SCAN+rVV10 single points on the same structures for 1099 steps of smaller fragments without spin. Its barriers differed from our DFT code's by a mean 0.004 eV (0.6% of their mean size), and by at most 0.03."], "outcome": "The top is a saddle that was converged on DFT's forces, with a negative curvature along its mode. DFT relaxations from its two sides gave the structures before and after it. Those could stop at 0.05 eV/Å, so either may be a shelf and no true minimum.", "top_above_the_reactants_eV": {"rev-vdW-DF2": 1.0, "r²SCAN+rVV10": 1.01, "optB88-vdW": 1.02, "RPBE": 1.02, "range": "0.02 eV, 2% of their mean size (0.02 eV without RPBE)"}, "reaction_energy_eV": {"rev-vdW-DF2": 0.86, "r²SCAN+rVV10": 0.74, "optB88-vdW": 0.79, "RPBE": 0.85, "range": "0.12 eV, 15% of their mean size (0.12 eV without RPBE)", "signs": "agree"}, "rates": {"about": "By transition-state theory, at kT/h over the highest in free energy of the top and the two sides, with no tunnelling, diffusion or count of equivalent paths. Where two fragments meet, a constant is per site, and is to be multiplied by both coverages. The adsorbate's atoms vibrate harmonically on a rigid slab, with imaginary modes and those under 50 cm⁻¹ raised to that, which understates the entropy of what is loosely bound.", "°C": [200, 300, 400], "forward": {"rev-vdW-DF2_zero_point_change_to_the_top_eV": -0.11, "rev-vdW-DF2_prefactor_over_the_top_at_300_°C_per_s": "3.8e+12", "log10_rate_constant_per_s": {"rev-vdW-DF2": [3.1, 4.8, 6.0], "r²SCAN+rVV10": [3.0, 4.7, 5.9], "optB88-vdW": [2.9, 4.6, 5.8], "RPBE": [2.9, 4.6, 5.8], "range": [0.2, 0.2, 0.2], "range_without_RPBE": [0.2, 0.2, 0.2]}}, "backward": {"rev-vdW-DF2_zero_point_change_to_the_top_eV": -0.02, "rev-vdW-DF2_prefactor_over_the_top_at_300_°C_per_s": "1.9e+13", "log10_rate_constant_per_s": {"rev-vdW-DF2": [12.0, 12.2, 12.4], "r²SCAN+rVV10": [10.6, 11.1, 11.4], "optB88-vdW": [11.0, 11.4, 11.7], "RPBE": [11.7, 12.0, 12.2], "range": [1.4, 1.1, 1.0], "range_without_RPBE": [1.4, 1.1, 1.0]}}}, "in_rev-vdW-DF2": {"apart": {"Ti(N(CH3)2)(NH)*": "Ti to 1 N and 4 Ti; N to 1 Ti (×2)", "Ti(N(CH3)2)N*": "Ti to 1 N and 4 Ti; N to 1 Ti (×2)", "H*": "H to 1 Ti"}, "along_the_path": {"before": {"eV_against_the_top_on_the_structures_mesh": -1.01, "parting_N11–H12_Å": 1.02, "bonded": "Ti to 1 N and 4 Ti; N to 1 Ti (×2)"}, "top": {"eV_against_the_top_on_the_structures_mesh": 0.0, "parting_N11–H12_Å": 1.46, "bonded": "Ti to 1 N and 4 Ti; N to 1 Ti (×2)"}, "after": {"eV_against_the_top_on_the_structures_mesh": -1.19, "parting_N11–H12_Å": 2.82, "bonded": "Ti to 1 N and 4 Ti; N to 1 Ti (×2); H to 1 Ti"}}, "at_the_top": {"bonds_to_the_slab_Å": {"Ti1–N(s)": [1.92], "Ti1–Ti(s)": [2.84, 2.84, 2.89, 3.12], "N6–Ti(s)": [2.34], "N11–Ti(s)": [1.94]}, "own_bonds_Å": {"Ti1–N6": 2.11, "C2–N6": 1.46, "N6–C7": 1.47, "Ti1–N11": 1.82, "Ti1–H12": 1.77}, "bader_charge_e": -0.53, "bader_charges_e": {"Ti1": 1.44, "C2": 0.33, "N6": -1.19, "C7": 0.3, "N11": -1.18}, "work_function_eV": {"clean": 3.17, "with_it": 3.51}, "d_band_centre_of_the_bonded_atoms_when_clean_eV": 0.79, "largest_move_of_a_slab_atom_Å": 0.36, "wavenumbers_cm-1": "1208i 63 82 111 129 185 209 231 248 266 282 346 382 491 503 751 760 902 1029 1058 1106 1112 1205 1371 1396 1411 1423 1441 1454 1644 2787 2800 2892 2896 2969 3006", "structure_Å": "Ti1 0.00 0.00 1.89; C2 1.99 -2.37 2.85; H3 1.98 -2.34 3.96; H4 2.23 -3.43 2.57; H5 2.80 -1.73 2.49; N6 0.70 -1.95 2.30; C7 -0.36 -2.76 2.91; H8 -0.28 -3.83 2.61; H9 -1.35 -2.40 2.61; H10 -0.30 -2.73 4.02; N11 -0.35 1.77 2.07; H12 -1.52 0.91 1.89; Ti(s) 2.31 0.56 -0.13; Ti(s) -2.02 -0.31 -0.08; Ti(s) 0.62 -2.07 -0.04; Ti(s) -0.25 2.26 0.20; N(s) 0.16 0.09 -0.02"}}, "run_times": ["a search for a fragment's poses with the learned potential PET-MAD (108 atoms): 727 s on 16 vCPUs (Intel Xeon).", "a search for a step's saddles with the learned potential PET-MAD (108 atoms): 687 s on 16 vCPUs (Intel Xeon).", "rev-vdW-DF2 search for a saddle and its ends in our DFT code, with the learned potential PET-MAD choosing the steps (108 atoms): 1,388 s on 16 vCPUs (Intel Xeon).", "rev-vdW-DF2 relaxation of a slab in our DFT code (96 atoms): 72 s on 16 vCPUs (Intel Xeon).", "rev-vdW-DF2 single point on a slab in our DFT code, with a search for lower electronic states, 3 runs (96 to 108 atoms): 53 to 392 s each on 16 vCPUs (AMD EPYC, Intel Xeon).", "r²SCAN+rVV10 single point on a slab in our DFT code, with a search for lower electronic states, 2 runs (96 to 108 atoms): 141 to 410 s each on 16 vCPUs (AMD EPYC, Intel Xeon).", "optB88-vdW single point on a slab in our DFT code, with a search for lower electronic states, 2 runs (96 to 108 atoms): 53 to 67 s each on 16 vCPUs (AMD EPYC).", "RPBE single point on a slab in our DFT code, with a search for lower electronic states, 2 runs (96 to 108 atoms): 86 to 125 s each on 16 vCPUs (Intel Xeon).", "searches for saddles and their ends with a learned potential, and not DFT (108 atoms): 22 s on one shared H100.", "rev-vdW-DF2 force constants of an adsorbate by finite differences in our DFT code, 2 runs (108 atoms): 496 to 2,562 s each on 16 vCPUs (AMD EPYC, Intel Xeon)."]}